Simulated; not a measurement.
{"formula": "CuMnFeS4", "space_group": "P4_122", "property": "surface energy and work function", "of": {"face": "(1 1 0)", "termination": "Cu, with Mn2Fe2S8 at 1.28 Å beneath it as cut"}, "method": {"name": "r²SCAN on a slab", "program": "dft", "known_error": "In our r²SCAN tests on four faces of Fe and Ni, work functions were 0.25 to 1.0 eV too low, and Fe's mean surface energy matched measurement; other magnets' are untested."}, "notes": ["The slab was started in the crystal's magnetic order, and no other was tried at the face.", "The surface stress is rough: in our test on one face of a metal, it went from 0.8 to 1.9 N/m with the mesh and the thickness.", "The moments are sizes, for each element's outermost atoms, however deep those lie. Each is within a sphere whose radius is about 0.4 of its atom's shortest bond, so a change in that bond at the face changes the value by that alone.", "The cut isn't flat, but goes round some atoms.", "The cut breaks 4.1 Cu–S (2.25 Å), 4.1 Fe–S (2.45 Å) and 4.1 Mn–S (2.37 Å) bonds per nm², for the two new faces together.", "The slab is bare and stoichiometric. A learned potential (PET-OMat) chose its cut and starting positions, from which r²SCAN relaxed it. A reconstruction may have been missed, and no other thickness was tried.", "The remaining notes are on the crystal's structure and ground state.", "r²SCAN can give a metal moments that are too large, or that the real one lacks, and can choose the wrong order."], "caution": "Some of these results are doubtful; see the notes after them.", "values": {"surface_energy_J_per_m2": 0.49, "work_function_eV": 5.74, "tensile_surface_stress_averaged_over_directions_N_per_m": 1.4, "outer_atoms_move_out_from_slab_middle_A": {"Cu": -1.97}, "moment_within_spheres_of_topmost_atoms_μB": {"Fe": 3.09, "Mn": 3.52}, "their_moment_within_spheres_in_the_crystal_μB": {"Fe": 3.6, "Mn": 3.09}}, "structure": {"cell": {"a": 6.967, "c": 9.844}, "sites": [["Cu", "4c", 0.2452, 0.2452, 0.375], ["Mn", "4a", 0, 0.2499, 0], ["Fe", "4b", 0.5, 0.2572, 0], ["S", "8d", 0.0147, 0.2461, 0.7613], ["S", "8d", 0.2445, 0.4854, 0.9978]], "relaxed_in": "r²SCAN", "starting_structure": "a calculated one from the Open Quantum Materials Database", "slab": {"atoms": 84, "thickness_A": 14.8, "surface_cell": {"a": 9.85, "b": 9.84, "gamma": 90.0}}}, "ground_state": {"method": "r²SCAN", "program": "dft", "energy_above_hull_meV_per_atom": 46, "magnetic_order": "antiferromagnetic", "kind_of_order_is_decided_in_this_method": false}, "notes_on_the_results": {"notes": ["Relaxing forms new Cu–S bonds of 2.41 Å in place of severed ones.", "It moves Cu atoms by up to 2.0 Å, so the values are of a face that has rearranged, and may no longer end as it was cut.", "Another cut of this face gives 0.48 J/m².", "The remaining notes are on the crystal's structure and ground state.", "The magnetic order is undecided, since the lowest states are too close to rank with confidence.", "The ground state's bands, in r²SCAN, touch or overlap only slightly, and that functional can close a real gap."]}, "run_times": {"this_property": ["The learned potential PET-OMat, first guess at the structure, which DFT may not use (28 atoms): 9 s on 4 vCPUs (Intel Xeon).", "The learned potential PET-OMat, screening and relaxations of candidate slabs, 4 runs: from 51 s (at most 96 atoms, 1 face) to 7.0 min (at most 132 atoms, 5 faces) on 16 vCPUs, summing to 11 min.", "r²SCAN relaxation in a fixed cell, 6 runs (spin-polarised, cell with vacuum): from 3.5 min (56 atoms, 24 k-points, 8 steps) to 13 min (56 atoms, 36 k-points, 9 steps) on 16 vCPUs, summing to 49 min.", "r²SCAN single point, 9 runs (spin-polarised): from 94 s (28 atoms, 448 k-points) to 15 min (84 atoms, 36 k-points, cell with vacuum) on 16 vCPUs, summing to 64 min.", "Together these used 33 vCPU-hours.", "These runs were for 6 cuts of its faces together."]}}